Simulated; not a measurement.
{"formula": "MoC", "space_group": "P6_3/mmc", "property": "the elastic constants, and the bulk, shear and Young's moduli", "method": {"name": "small strains, starting from the crystal as relaxed in vdW-DF-cx", "program": "VASP 6.6.1", "run_in": "vdW-DF-cx", "as_run": ["VASP strained the relaxed crystal, in vdW-DF-cx."], "in_general": "The cell is strained slightly along each independent direction, its atoms are relaxed, and the elastic constants are read from the stresses, in the ground state's own method and magnetic order. The moduli are Hill's means for a dense polycrystal at 0 K. They say how a perfect crystal gives at first, and nothing of when it yields or breaks. Our DFT code, VASP or ABINIT gives the forces and stresses, and our own scripts fit the constants to them. Outside our DFT code they also relax the atoms, and they correct VASP's stress for its cutoff."}, "notes": ["VASP strained the relaxed crystal, in vdW-DF-cx."], "values": {"bulk_modulus_in_GPa": 352, "shear_modulus_in_GPa": 145, "Young's_modulus_in_GPa": 381}, "structure": {"cell": {"a": 2.994, "c": 10.656}, "sites": [["Mo", "4f", "1/3", "2/3", 0.62], ["C", "2a", 0, 0, 0], ["C", "2c", "1/3", "2/3", 0.25]], "relaxed_in": "vdW-DF-cx", "starting_structure": "a calculated one from the Materials Project"}, "notes_on_the_results": {"notes": ["Elastic constants in GPa (atoms relaxed under strains of about 2%, x along a and y in the plane of a and b): C₁₁ = 531, C₁₂ = 170, C₁₃ = 327, C₃₃ = 494, C₄₄ = 182.", "A polycrystal, by Hill's mean: bulk modulus 352 GPa, shear modulus 145 GPa, Young's modulus 381 GPa, Poisson's ratio 0.32."]}, "run_times": {"this_calculation": ["The learned potential PET-OMat, finite-difference Hessian to precondition DFT's relaxation, 4 runs (8 atoms): 8 to 9 s each on 4 vCPUs (AMD EPYC), summing to 35 s.", "VASP, vdW-DF-cx relaxation in a fixed cell for the elastic constants, 4 runs (8 atoms, 3,703 k-points): from 5.4 min (3 steps) to 46 min (4 steps) on 16 vCPUs (AMD EPYC), summing to 84 min.", "Together these used 22 vCPU-hours."]}}